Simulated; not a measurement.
{"formula": "La3CdAlS7", "space_group": "P6_3", "property": "phonon spectrum", "method": {"name": "harmonic phonons by finite displacements in r²SCAN", "program": "The DFT code for the forces and phonopy 4.13 for the interpolation, with our own scripts for the force constants and sums", "known_error": "In our tests of r²SCAN on insulators without moments, the highest optical frequency at Γ, without any longitudinal shift, was typically 1.3% from the measured one (91 crystals) and the entropy at 298 K 1.2% (62), with nine in ten within about 6 and 4%, but one soft polar mode was 30% too low."}, "notes": ["The force constants are from frozen waves at 4 distinct wavevectors, on a superlattice that is at least 12 Å across.", "The LO–TO splitting is from Born charges and ε∞ found by perturbation theory with r²SCAN.", "The optical frequencies at Γ are without the shift of the longitudinal modes.", "The sums over the modes are given whether or not the crystal survives to each temperature, and leave out anharmonicity and thermal expansion.", "An instability between the calculated wavevectors could be missed, as could a weak one to a uniform strain.", "The Debye temperature is that of a Debye spectrum with the same mean frequency, and can lie far from the usual one, which rests on the sound waves.", "The dispersion's lines are in the reciprocal axes of the conventional cell, and run from Γ up to the wave that doubles the primitive cell. A point with * is interpolated, which is least sure for the lowest branches, and can make a real mode imaginary. At ζ = 0 the longitudinal modes have their shift for that direction.", "The remaining notes are on the crystal's structure and ground state.", "The gap in r²SCAN is typically 20 to 30% too narrow, by our tests."], "values": {"has_imaginary_modes": false, "highest_frequency_cm-1": 480, "optical_frequencies_at_gamma_cm-1": [51, 66, 73, 73, 75, 75, 76, 76, 79, 81, 81, 84, 91, 91, 106, 106, 113, 113, 124, 128, 137, 137, 140, 145, 145, 150, 150, 153, 165, 173, 177, 177, 188, 188, 190, 191, 191, 193, 202, 203, 203, 211, 211, 214, 214, 216, 216, 217, 241, 241, 241, 241, 248, 251, 257, 267, 267, 272, 281, 291, 291, 346, 348, 417, 417, 432, 432, 459, 464], "highest_longitudinal_frequency_at_gamma_cm-1": 480, "frequencies_at_zone_boundary_cm-1": {"M": [42, 42, 45, 51, 66, 67, 68, 71, 75, 77, 79, 80, 82, 84, 85, 90, 93, 95, 100, 105, 115, 126, 127, 134, 135, 139, 147, 148, 149, 155, 159, 164, 168, 181, 182, 186, 189, 189, 194, 194, 196, 198, 201, 207, 210, 210, 217, 219, 221, 222, 232, 234, 237, 240, 254, 255, 262, 263, 266, 269, 278, 283, 290, 297, 347, 347, 417, 429, 433, 437, 461, 462], "L": [51, 51, 57, 57, 64, 64, 69, 69, 73, 73, 78, 78, 86, 86, 94, 94, 101, 101, 105, 105, 113, 113, 120, 120, 144, 144, 146, 146, 158, 158, 171, 171, 176, 176, 180, 180, 186, 186, 193, 193, 200, 200, 202, 202, 208, 208, 212, 212, 222, 222, 230, 230, 245, 245, 249, 249, 261, 261, 271, 271, 278, 278, 283, 283, 352, 352, 424, 424, 425, 425, 475, 475], "A": [51, 51, 51, 51, 67, 67, 71, 71, 72, 72, 83, 83, 83, 83, 90, 90, 99, 99, 109, 109, 110, 110, 122, 122, 140, 140, 147, 147, 159, 159, 167, 167, 172, 172, 183, 183, 189, 189, 189, 189, 199, 199, 203, 203, 211, 211, 217, 217, 222, 222, 228, 228, 244, 244, 248, 248, 263, 263, 273, 273, 278, 278, 280, 280, 352, 352, 424, 424, 425, 425, 477, 477]}, "dispersion_cm-1": {"(ζ, 0, 0)": {"ζ = 0": [0, 0, 0, 51, 66, 73, 73, 75, 75, 76, 76, 79, 81, 81, 84, 91, 91, 106, 106, 113, 114, 124, 128, 137, 140, 141, 145, 145, 150, 153, 163, 165, 173, 177, 177, 188, 188, 190, 191, 193, 194, 202, 203, 211, 211, 213, 214, 216, 216, 217, 235, 241, 241, 241, 248, 251, 257, 267, 267, 272, 277, 281, 291, 295, 346, 348, 417, 432, 432, 436, 459, 464], "ζ = 1/4*": [25, 26, 42, 51, 63, 70, 70, 71, 73, 75, 77, 81, 82, 84, 85, 91, 92, 101, 102, 112, 115, 125, 128, 136, 136, 140, 147, 148, 149, 155, 161, 163, 170, 179, 182, 186, 188, 189, 192, 193, 195, 200, 203, 209, 210, 213, 215, 218, 219, 219, 233, 237, 239, 241, 250, 254, 259, 266, 267, 271, 278, 282, 290, 296, 346, 348, 417, 430, 433, 437, 460, 463], "ζ = 1/2": [42, 42, 45, 51, 66, 67, 68, 71, 75, 77, 79, 80, 82, 84, 85, 90, 93, 95, 100, 105, 115, 126, 127, 134, 135, 139, 147, 148, 149, 155, 159, 164, 168, 181, 182, 186, 189, 189, 194, 194, 196, 198, 201, 207, 210, 210, 217, 219, 221, 222, 232, 234, 237, 240, 254, 255, 262, 263, 266, 269, 278, 283, 290, 297, 347, 347, 417, 429, 433, 437, 461, 462]}, "(ζ, ζ, 0)": {"ζ = 0": [0, 0, 0, 51, 66, 73, 73, 75, 75, 76, 76, 79, 81, 81, 84, 91, 91, 106, 106, 113, 114, 124, 128, 137, 140, 141, 145, 145, 150, 153, 163, 165, 173, 177, 177, 188, 188, 190, 191, 193, 194, 202, 203, 211, 211, 213, 214, 216, 216, 217, 235, 241, 241, 241, 248, 251, 257, 267, 267, 272, 277, 281, 291, 295, 346, 348, 417, 432, 432, 436, 459, 464], "ζ = 1/3*": [44, 48, 53, 53, 58, 58, 71, 71, 72, 79, 79, 84, 84, 85, 89, 91, 91, 94, 100, 100, 113, 124, 132, 134, 134, 143, 143, 146, 151, 151, 159, 167, 167, 181, 184, 184, 190, 191, 191, 194, 194, 197, 206, 208, 208, 215, 218, 220, 220, 222, 222, 237, 237, 239, 256, 260, 260, 265, 268, 268, 270, 288, 288, 297, 347, 347, 417, 431, 431, 437, 462, 462], "ζ = 1/2": [42, 42, 45, 51, 66, 67, 68, 71, 75, 77, 79, 80, 82, 84, 85, 90, 93, 95, 100, 105, 115, 126, 127, 134, 135, 139, 147, 148, 149, 155, 159, 164, 168, 181, 182, 186, 189, 189, 194, 194, 196, 198, 201, 207, 210, 210, 217, 219, 221, 222, 232, 234, 237, 240, 254, 255, 262, 263, 266, 269, 278, 283, 290, 297, 347, 347, 417, 429, 433, 437, 461, 462]}, "(0, 0, ζ)": {"ζ = 0": [0, 0, 0, 52, 67, 73, 73, 75, 75, 76, 76, 79, 81, 81, 84, 91, 91, 106, 106, 113, 113, 124, 137, 137, 140, 145, 145, 147, 150, 150, 161, 173, 177, 177, 188, 188, 188, 191, 191, 193, 202, 203, 203, 211, 211, 214, 214, 216, 216, 217, 221, 241, 241, 241, 241, 248, 251, 261, 267, 267, 281, 290, 291, 291, 347, 348, 417, 417, 432, 432, 464, 480], "ζ = 1/4*": [35, 35, 53, 60, 60, 61, 63, 71, 78, 80, 80, 81, 81, 82, 85, 86, 86, 106, 108, 114, 114, 115, 136, 137, 141, 143, 144, 148, 148, 159, 159, 172, 175, 180, 183, 185, 185, 192, 192, 193, 198, 200, 204, 206, 206, 211, 214, 217, 217, 221, 225, 235, 241, 243, 245, 247, 259, 262, 265, 276, 279, 284, 285, 287, 350, 350, 418, 419, 429, 430, 469, 480], "ζ = 1/2": [51, 51, 51, 51, 67, 67, 71, 71, 72, 72, 83, 83, 83, 83, 90, 90, 99, 99, 109, 109, 110, 110, 122, 122, 140, 140, 147, 147, 159, 159, 167, 167, 172, 172, 183, 183, 189, 189, 189, 189, 199, 199, 203, 203, 211, 211, 217, 217, 222, 222, 228, 228, 244, 244, 248, 248, 263, 263, 273, 273, 278, 278, 280, 280, 352, 352, 424, 424, 425, 425, 477, 477]}}, "density_of_states": {"bin_width_cm-1": 25, "percent_of_modes": [0, 2, 10, 12, 6, 9, 6, 12, 11, 8, 7, 6, 0, 1, 1, 0, 2, 3, 2, 1]}, "mean_frequency_cm-1": 191, "mean_frequency_by_element_cm-1": {"La": 102, "Cd": 102, "Al": 332, "S": 222}, "debye_temperature_of_the_mean_frequency_K": 367, "widest_gap_cm-1": 65, "branch_groups": [{"branches": 64, "range_cm-1": [0, 297], "kinetic_energy_percent": {"S": 59, "La": 28}}, {"branches": 2, "range_cm-1": [346, 352], "kinetic_energy_percent": {"S": 99}}, {"branches": 4, "range_cm-1": [417, 437], "kinetic_energy_percent": {"Al": 59, "S": 41}}, {"branches": 2, "range_cm-1": [459, 480], "kinetic_energy_percent": {"Al": 64, "S": 36}}], "zero_point_energy_meV_per_atom": 35.6, "vibrational_free_energy_meV_per_atom": {"50 K": 35, "100 K": 31, "200 K": 13, "298 K": -15, "600 K": -144, "1000 K": -375}, "vibrational_entropy_J_per_K_mol_atoms": {"50 K": 3.6, "100 K": 10.9, "200 K": 23.3, "298 K": 32.1, "600 K": 48.7, "1000 K": 61.3}, "isochoric_heat_capacity_J_per_K_mol_atoms": {"50 K": 6.8, "100 K": 14.5, "200 K": 20.9, "298 K": 22.9, "600 K": 24.4, "1000 K": 24.7}, "isochoric_specific_heat_at_298_K_J_per_g_K": 0.352, "mean_on_site_force_constant_N_per_m": {"La": 106, "Cd": 85, "Al": 207, "S": 106}, "rms_displacement_along_one_axis_at_298_K_Å": {"La": 0.095, "Cd": 0.102, "Al": 0.092, "S": 0.097}, "rms_displacement_along_one_axis_at_0_K_Å": {"La": 0.038, "Cd": 0.042, "Al": 0.051, "S": 0.053}, "rms_displacement_by_axis_at_298_K_Å": {"La": {"c": 0.103, "perpendicular to c": 0.091}, "Cd": {"c": 0.096, "perpendicular to c": 0.106}, "Al": {"c": 0.082, "perpendicular to c": 0.097}, "S": {"c": 0.1, "perpendicular to c": 0.095}}}, "structure": {"cell": {"a": 10.26, "c": 6.2}, "sites": [["La", "6c", 0.1405, 0.3775, 0], ["Cd", "2a", 0, 0, 0.2839], ["Al", "2b", "1/3", "2/3", 0.4206], ["S", "2b", "1/3", "2/3", 0.7811], ["S", "6c", 0.095, 0.2481, 0.5484], ["S", "6c", 0.1037, 0.5825, 0.273]], "relaxed_in": "r²SCAN", "starting_structure": "a calculated one from the Materials Project"}, "ground_state": {"method": "r²SCAN", "program": "dft", "energy_above_hull_meV_per_atom": 10, "magnetic_order": "none"}, "notes_on_the_results": {"notes": ["The zone's boundary is listed only where a wave doubles the cell. The softest mode there has 55% of its kinetic energy on La, 22% on Cd and 22% on S, and moves the atoms mostly perpendicular to c."]}, "run_times": {"this_property": ["r²SCAN single point (24 atoms, 72 k-points): 47 s on 4 vCPUs (AMD EPYC).", "r²SCAN single point, 108 runs: from 25 s (24 atoms, 72 k-points) to 92 s (48 atoms, 36 k-points) on 16 vCPUs, summing to 95 min.", "r²SCAN DFPT permittivity and Born charges with their ground state (24 atoms, 45 k-points, further k-points of its own for the field's response): 27 s on 16 vCPUs (AMD EPYC).", "phonopy, phonon spectrum and thermal properties from given force constants (24 atoms): 10 s on 4 vCPUs (Intel Xeon).", "phonopy, phonon density of states from given force constants (24 atoms): 4 s on 4 vCPUs (Intel Xeon).", "phonopy, phonon dispersion from given force constants (24 atoms): 1 s on 4 vCPUs (Intel Xeon).", "Together these used 26 vCPU-hours."]}}